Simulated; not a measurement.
{"formula": "BaPdAuSn2", "space_group": "P4/nmm", "property": "orbital make-up of the electronic states", "method": {"name": "r²SCAN, with Löwdin's projections of the states", "program": "our DFT code", "known_error": "In our tests on 61 crystals, our DFT code and VASP agreed within 0.05 eV on a centre and 1 point on a share nine times in ten, but another choice of orbitals often changes a share by 10 to 60% of itself, and typically moves a centre by 0.1 eV, or by 0.3 for an early metal's d and 0.7 for a metal's p."}, "notes": ["Our DFT code projects the states on free atoms' orbitals, made orthogonal by Löwdin's method, and our own script averages over energy, so counts and shares are approximate.", "A shell's centre is the mean energy of the middle 80% of its filled states, over all its element's atoms, and its marks are the means around their 10% and 90% points. Its count includes its share of the bonds, so a formally empty shell has one too.", "Energies are from the Fermi level, and states are counted down to −12 eV, or −17 for Ba 5p, Sn 5s and Sn 5p. A shell may have gaps between its marks, so its centre is a mean and needn't be a level. Weight in a distant band can pull a mark far out, and the centre too.", "Densities of states are of both spins, and are converged to about 5%, except beside narrow peaks and in dips. Those at the Fermi level are averaged over about 0.1 eV, so beside a steep edge they take in its tail.", "The rest of the states lies in shells that aren't named, such as most elements' outer s, or in no orbital, as between the atoms. Most metals' empty p shells aren't projected on, so their neighbours' counts and shares take in part of that weight.", "The empty d shell of Ba is projected on for the shares, and not for the counts.", "The d shell of Ba is wide enough to take in part of the neighbours' states, so its weight at the Fermi level can be too high.", "These states are calculated without spin–orbit coupling, which would split Au 5d, Ba 5p and Sn 5p."], "structure": {"origin_choice": 2, "cell": {"a": 4.823, "c": 10.878}, "sites": [["Ba", "2c", 0.25, 0.25, 0.2461], ["Pd", "2c", 0.25, 0.25, 0.619], ["Au", "2a", 0.75, 0.25, 0], ["Sn", "2b", 0.75, 0.25, 0.5], ["Sn", "2c", 0.25, 0.25, 0.8676]], "relaxed_in": "r²SCAN", "starting_structure": "a calculated one from the Open Quantum Materials Database"}, "values": {"filled_shells": {"Ba 5p": {"electrons_per_atom": 6.0, "centre_eV": -13.48, "lower_mark_eV": -13.6, "upper_mark_eV": -12.8}, "Pd 4d": {"electrons_per_atom": 9.4, "centre_eV": -3.18, "lower_mark_eV": -4.3, "upper_mark_eV": -2.0}, "Au 5d": {"electrons_per_atom": 9.7, "centre_eV": -4.67, "lower_mark_eV": -5.6, "upper_mark_eV": -3.5}, "Sn 5s": {"electrons_per_atom": 1.6, "centre_eV": -7.27, "lower_mark_eV": -9.0, "upper_mark_eV": -2.1}, "Sn 5p": {"electrons_per_atom": 3.0, "centre_eV": -2.57, "lower_mark_eV": -6.0, "upper_mark_eV": -0.4}}, "states_at_the_fermi_level_per_eV_per_atom": 0.48, "mean_states_per_eV_per_atom_in_ranges_from_the_fermi_level": {"−1.5 to 0 eV": 0.54, "−0.3 to 0 eV": 0.5, "0 to 0.3 eV": 0.45, "0 to 1.5 eV": 0.37}, "shares_at_the_fermi_level_percent": {"Sn 5p": 49, "Ba 5d": 23, "Pd 4d": 10, "Au 5d": 5, "Sn 5s": 4, "the rest": 9}, "states_at_the_fermi_level_per_eV_per_atom_of_its_element": {"Ba 5d": 0.56, "Pd 4d": 0.24, "Au 5d": 0.12, "Sn 5s": 0.052, "Sn 5p": 0.59}}, "ground_state": {"method": "r²SCAN", "program": "our DFT code", "energy_above_hull_meV_per_atom": 0, "magnetic_order": "none"}, "notes_on_the_results": {"notes": ["Within 1.5 eV of the Fermi level the density of states, per eV and atom and averaged over about 0.1 eV, is highest (0.65) at −0.50 eV. Within 1.5 eV of the Fermi level it is lowest (0.23) at +1.40 eV."]}, "run_times": {"this_property": ["Our DFT code, r²SCAN single point with density of states, 2 runs (10 atoms, 256 k-points, 1,176-point k-mesh for the density of states): 22 to 28 s each on 16 vCPUs (AMD EPYC).", "Of these, the runs added for the analysis of the shells (methods run: r²SCAN) used 7.5 vCPU-minutes.", "Of these, the runs added for the analysis of the Fermi level (methods run: r²SCAN) used 5.9 vCPU-minutes.", "A calculation may also rest on runs that weren't added for it."]}}